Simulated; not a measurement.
{"formula": "Sr3Co3O8", "space_group": "Cm", "property": "effective masses", "method": {"name": "r²SCAN+U without spin–orbit coupling or phonons, as the bare bands' conductivity masses, averaged over each edge's carriers at 300 K", "program": "The DFT code and BoltzTraP2 26.3.1", "known_error": "Our tests don't cover masses that fail their checks, or that are from a gap under 0.1 eV."}, "notes": ["Carrier masses, by BoltzTraP2 on the DFT code's bands in r²SCAN+U without spin–orbit coupling, whose gap is 0.09 eV. They are averaged over the carriers in all of a band edge's valleys at 300 K, with one relaxation time. Below, k is in the reciprocal axes of the conventional cell. The figures in these notes are only a guide, and aren't given as values.", "Values are capped at 50 mₑ. A heavier mass is only rough, and the interpolation's noise can make it far too light.", "These masses can depend strongly on the U, and with the same U two codes differed by a quarter in one of our tests. Real carriers in such a crystal may hop as small polarons, which are left out.", "The remaining notes are on the crystal's structure and ground state.", "In our tests on oxides, the gap in r²SCAN with a U missed measured ones by 0.5 eV on average, and was about as often too wide as too narrow.", "r²SCAN+U can choose the wrong magnetic order, or give one to a crystal that really has none.", "With a U, an order of the d orbitals can distort a crystal far more than it really does."], "caution": "Some of these results are doubtful; see the notes after them.", "structure": {"cell": {"a": 7.846, "b": 7.851, "c": 11.925, "beta": 108.37}, "sites": [["Sr", "4b", 0, 0.2439, 0], ["Sr", "4b", 0.1616, 0.249, 0.3283], ["Sr", "4b", 0.3282, 0.2548, 0.6584], ["Co", "2a", 0.1545, 0, 0.8259], ["Co", "2a", 0.3248, 0, 0.1485], ["Co", "2a", 0.498, 0, 0.5114], ["Co", "2a", 0.6811, 0, 0.8326], ["Co", "2a", 0.8239, 0, 0.1615], ["Co", "2a", 0.9968, 0, 0.4902], ["O", "2a", 0.0781, 0, 0.1501], ["O", "2a", 0.1257, 0, 0.6733], ["O", "2a", 0.2299, 0, 0.4815], ["O", "2a", 0.29, 0, 0.9799], ["O", "2a", 0.5393, 0, 0.6798], ["O", "2a", 0.5741, 0, 0.1852], ["O", "2a", 0.7141, 0, 0.9976], ["O", "2a", 0.7701, 0, 0.5111], ["O", "2a", 0.9049, 0, 0.3179], ["O", "2a", 0.9172, 0, 0.8346], ["O", "4b", 0.1631, 0.2419, 0.8324], ["O", "4b", 0.3282, 0.2265, 0.1681], ["O", "4b", 0.492, 0.2279, 0.4808]], "relaxed_in": "r²SCAN+U (U = 2.3 eV on Co)", "starting_structure": "a calculated one from the Materials Project"}, "values": {"electron_mass_mₑ": null, "hole_mass_mₑ": null}, "ground_state": {"method": "r²SCAN+U", "program": "dft", "energy_above_hull_meV_per_atom": 63, "magnetic_order": "ferrimagnetic", "kind_of_order_is_decided_in_this_method": false}, "notes_on_the_results": {"notes": ["Electrons, whose edge lies at Γ: 0.23 mₑ along b, 1.81 at 11° from the normal to the ab plane and 24.2 at 11° from a, with a harmonic mean of 0.61. Their density-of-states mass, that of one band with both spins which would hold as many carriers as all their valleys do, is 1.01 mₑ. At the edge's own wavevector, the next band of its spin lies 1.39 eV higher. Among the states within 0.1 eV of the edge, that vertical distance falls to about 0.57 eV. The other spin's edge lies about 0.60 eV higher.", "Holes, whose edge lies at the zone-boundary point k = (0.5, 0.5, 0): 0.42 mₑ along a, 0.77 along b and 1500 normal to the ab plane, with a harmonic mean of 0.81. Their density-of-states mass, that of one band with both spins which would hold as many carriers as all their valleys do, is 1.60 mₑ. At the edge's own wavevector, the next band of its spin lies 0.41 eV lower. Among the states within 0.1 eV of the edge, that vertical distance falls to about 0.33 eV. The other spin's edge lies about 0.22 eV lower.", "With a gap under 0.1 eV the masses are unsure, since a slight error in the levels could close it, or change a light mass greatly.", "The remaining notes are on the crystal's structure and ground state.", "The crystal's relaxation began in space group C2/m with 28 atoms in the primitive cell, and didn't keep that symmetry.", "The magnetic order is undecided, since the lowest states are too close to rank with confidence.", "Against the structure on which the magnetic orders were first compared, the lowest one's relaxation shifts atoms by up to 0.15 Å."]}, "run_times": {"this_property": ["r²SCAN+U single point with band energies, 6 runs (28 atoms, 144 k-points, spin-polarised): from 77 s (bands at 46 k-points) to 4.7 min (bands at 320 k-points) on 16 vCPUs (AMD EPYC), summing to 21 min.", "BoltzTraP2, band interpolation and Boltzmann transport (28 atoms, 5 bands, 814 irreducible k-points): 30 s on 4 vCPUs (AMD EPYC).", "Together these used 5.6 vCPU-hours."]}}